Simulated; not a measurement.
{"formula": "HfNiPd6", "space_group": "P4/mmm", "property": "magnetic ground state among collinear orders", "method": {"name": "r²SCAN", "program": "dft", "known_error": "On metals of V to Ni other than oxides and halides in our tests, it told rightly whether a magnet has a net moment or is an antiferromagnet in 82 of 96, made strong magnets' net moments 14% too large on average, and gave moments to 13 of 22 that have no magnetic order. Its competing phases and elements may have used any of our builds. Put on one zero, their energies agreed within 0.13 meV per atom in nine of ten, but about one magnetic run in fifty ended in another state."}, "notes": ["The moments are spins alone, and a site's is that within a sphere whose radius is about 0.4 of its atom's shortest bond.", "The values with spin–orbit coupling rest on a further run, with no atom moved and the spins started along c. All the others leave it out.", "Plain r²SCAN's moments in the antiferromagnetic metals that we tested were about right where the measured ones are large, but 1 to 2 μB too high where those are about 2 μB or less. Plain r²SCAN also gives moments, small or large, to many metals that have no magnetic order."], "caution": "Some of these results are doubtful; see the notes after them.", "structure": {"cell": {"a": 5.55, "c": 3.905}, "sites": [["Hf", "1a", 0, 0, 0], ["Ni", "1c", 0.5, 0.5, 0], ["Pd", "2f", 0, 0.5, 0], ["Pd", "4k", 0.2537, 0.2537, 0.5]], "relaxed_in": "r²SCAN", "starting_structure": "a calculated one from the Alexandria database"}, "values": {"magnetic_order": "antiferromagnetic", "kind_of_order_is_decided_in_this_method": true, "net_moment_μB_per_formula_unit": 0.0, "site_moments_μB": {"Ni": [1.28, -1.28]}, "with_spin_orbit": {"sizes_of_spin_moments_μB": {"Ni": 1.27}}, "without_it_on_the_same_k_points": {"sizes_of_spin_moments_μB": {"Ni": 1.28}}, "list_of_orders": [{"order": "the ground state's order (spins opposed in none of the Ni–Ni pairs at 3.90 Å and all at 5.56 Å)", "energy_meV_per_magnetic_atom": -58}, {"order": "spins opposed in all of the Ni–Ni pairs at 3.90 Å and all at 5.56 Å", "energy_meV_per_magnetic_atom": -41}, {"order": "spins opposed in none of the Ni–Ni pairs at 3.90 Å and half at 5.56 Å", "energy_meV_per_magnetic_atom": -26}, {"order": "spins opposed in all of the Ni–Ni pairs at 3.90 Å and half at 5.56 Å", "energy_meV_per_magnetic_atom": -6.3}, {"order": "parallel spins", "energy_meV_per_magnetic_atom": 0}]}, "ground_state": {"method": "r²SCAN", "program": "dft", "energy_above_hull_meV_per_atom": 49}, "notes_on_the_results": {"notes": ["By their coarse meshes of k-points, the list's energies can be several meV off.", "Spins are parallel out to 3.91 Å, and opposed in all of the Ni–Ni pairs at 5.55 Å and in all at 6.79 Å. The spins form alternating (110) layers, 3.9 Å apart.", "This is the lowest state found from seven collinear starts. The list's distances and energies, per Ni, are from rougher runs with fewer k-points, on the structure relaxed from parallel spins. With the two compared states relaxed and with the full k-points, this state lies 56 meV per Ni below parallel spins. The list leaves out further states, from +98 up.", "By our own fit to the orders' energies, the couplings compete. So a non-collinear order, which this search leaves out, may be lower."]}}